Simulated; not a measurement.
{"step": "CH3CH* → CH3* + CH*", "face": "Ti₅Si₃(0001)", "about": "Part of a network of reactions for the thermal atomic layer deposition of Ti5Si3 on itself. The slab was cut from the crystal at rev-vdW-DF2's lattice (a = 7.444, c = 5.105 Å), and is 7.7 Å thick, with its lowest 53% of atoms held and Si and Ti outermost. In rev-vdW-DF2 it had the lowest surface energy of 13 endings of 3 low-index faces that aren't polar, each in its smallest cell, at chemical potentials midway between those of the film's equilibria with its two neighbouring solids. It's a magnet in rev-vdW-DF2, with up to 0.3 μB on an atom, and the learned potentials that proposed its structures take no spin. In rev-vdW-DF2's tests of this slab with Cl, CO and an adatom, a finer k-mesh than the energies' moved an energy of adsorption by up to 0.005 eV (0.2%), and more held layers by 0.08 eV (3.8%), where the percentages are of those energies' mean size. The moments lie in the slab's held underside, and the calculated crystal has none. They vary by a few μB a cell with the method and the k-mesh, at little cost in energy. r²SCAN+rVV10 would make the clean slab a stronger magnet, and 10 meV an atom lower than without spin, but that state isn't used.", "method": "Plane-wave PAW DFT in our DFT code. rev-vdW-DF2 made the structures and vibrations, from starts that learned potentials proposed, and r²SCAN+rVV10, optB88-vdW and RPBE are single points on those structures. optB88-vdW is close kin to rev-vdW-DF2, so their agreement shows little, and RPBE has no dispersion, so it binds large fragments too weakly. A star marks what is adsorbed. Each fragment is alone in its cell on a clean face, where a film that grows is crowded and rough. Energies are electronic, with no zero-point energy unless they say so. The slab is Ti54Si36, with its lowest 48 atoms held, in a cell of 1.44 nm² by 25 Å, with a dipole correction. Its k-mesh is 2×2 shifted for structures and 3×3 shifted for energies, which are extrapolated from a Gaussian smearing of 0.2 eV. Each energy had a search for lower electronic states. rev-vdW-DF2's also tested for a magnet, and the other methods have spin only where it found one. Wavenumbers are with the slab held still, so by the reduced mass the stretch of a bond to one of its atoms is too low, by up to about half where that atom is much the lighter. Reactants and products are each at their lowest found, and apart, from runs that aren't among those timed here. Atoms count as bonded within 1.22 times the sum of their covalent radii plus 0.1 Å, and hollows of different stacking aren't told apart.", "search": "The learned potential PET-MAD began 18 scans and 40 guesses with the bonds half made, and refined the lowest, which it also tried at 24 other places. Another learned potential climbed from 32 copies of the lowest tops. DFT tried 1 of the lowest paths, and a lower one may exist. Moves between sites and conformers are taken to be faster than the step. One calculator jumped between all these structures, which is the likely cause of any warning on its trajectory's energy.", "known_errors": ["Against 15 barriers of small molecules on Ru, Rh, Ir and NiAl, derived from measurements (three are those of functionals that match molecular beams, one of them RPBE), the mean absolute error was 0.41 eV (46% of the mean size) in rev-vdW-DF2, 0.50 (55%) in r²SCAN+rVV10, 0.35 (39%) in optB88-vdW and 0.16 (18%) in RPBE. On average rev-vdW-DF2 put the 7 from the gas 0.56 eV (77%) too low, the 5 splittings on the surface 0.29 eV (31%) too low and the 3 recombinations 0.28 eV (22%) too high. In rev-vdW-DF2, 29 differences between them of over 0.2 eV (0.87 on average) were 58% off, and 86% had the right sign. So rev-vdW-DF2 missed our pass mark (0.2 eV and 25%, with differences under 50% off and 85% right in sign). RPBE met it. Trends between faces are barely tested. No measured case had a halogen, a precursor or a large ligand, or was on Mo or a silicide.", "A random 162 steps were searched again on PET-MAD alone, about three times as hard and from another seed. In rev-vdW-DF2 its top was over 0.1 eV lower (about 14% of a typical barrier) in 24, and that much higher in 11. Only 10 of the lower ones were converged saddles that lead to the products, and those were at most 0.5 eV lower.", "As a test of the program alone, VASP made r²SCAN+rVV10 single points on the same structures for 1099 steps of smaller fragments without spin. Its barriers differed from our DFT code's by a mean 0.004 eV (0.6% of their mean size), and by at most 0.03."], "outcome": "The top is a saddle that was converged on DFT's forces, with a negative curvature along its mode. DFT relaxations from its two sides gave the structures before and after it. Those could stop at 0.05 eV/Å, so either may be a shelf and no true minimum.", "top_above_the_reactants_eV": {"rev-vdW-DF2": 1.22, "r²SCAN+rVV10": 1.21, "optB88-vdW": 1.18, "RPBE": 1.18, "range": "0.04 eV, 3% of their mean size (0.04 eV without RPBE)"}, "reaction_energy_eV": {"rev-vdW-DF2": -0.85, "r²SCAN+rVV10": -0.98, "optB88-vdW": -0.86, "RPBE": -0.72, "range": "0.26 eV, 30% of their mean size (0.13 eV without RPBE)", "signs": "agree"}, "rates": {"about": "By transition-state theory, at kT/h over the highest in free energy of the top and the two sides, with no tunnelling, diffusion or count of equivalent paths. Where two fragments meet, a constant is per site, and is to be multiplied by both coverages. The adsorbate's atoms vibrate harmonically on a rigid slab, with imaginary modes and those under 50 cm⁻¹ raised to that, which understates the entropy of what is loosely bound.", "°C": [200, 300, 400], "forward": {"rev-vdW-DF2_zero_point_change_to_the_top_eV": -0.14, "rev-vdW-DF2_prefactor_over_the_top_at_300_°C_per_s": "5.9e+13", "log10_rate_constant_per_s": {"rev-vdW-DF2": [2.1, 4.3, 5.8], "r²SCAN+rVV10": [2.2, 4.3, 5.9], "optB88-vdW": [2.6, 4.6, 6.1], "RPBE": [2.5, 4.6, 6.1], "range": [0.5, 0.3, 0.3], "range_without_RPBE": [0.5, 0.3, 0.3]}}, "backward": {"rev-vdW-DF2_zero_point_change_to_the_top_eV": -0.03, "rev-vdW-DF2_prefactor_over_the_top_at_300_°C_per_s": "1.1e+14", "log10_rate_constant_per_s": {"rev-vdW-DF2": [-7.8, -3.9, -1.2], "r²SCAN+rVV10": [-9.1, -5.0, -2.1], "optB88-vdW": [-7.4, -3.6, -0.9], "RPBE": [-6.0, -2.5, 0.1], "range": [3.1, 2.5, 2.2], "range_without_RPBE": [1.7, 1.4, 1.2]}}}, "in_rev-vdW-DF2": {"apart": {"CH3CH*": "C to 3 Ti; H to 1 Ti (×2); C to 1 Ti", "CH3*": "C to 3 Ti", "CH*": "C to 1 Si and 3 Ti"}, "along_the_path": {"before": {"eV_against_the_top_on_the_structures_mesh": -1.23, "parting_C1–C3_Å": 1.52, "bonded": "C to 3 Ti; H to 1 Ti (×2); C to 1 Ti"}, "top": {"eV_against_the_top_on_the_structures_mesh": 0.0, "parting_C1–C3_Å": 2.2, "bonded": "C to 3 Ti; C to 1 Ti"}, "after": {"eV_against_the_top_on_the_structures_mesh": -0.6, "parting_C1–C3_Å": 3.27, "bonded": "C to 1 Si and 3 Ti; C to 1 Ti"}}, "at_the_top": {"bonds_to_the_slab_Å": {"C1–Ti(s)": [2.07, 2.08, 2.18], "C3–Ti(s)": [2.16]}, "own_bonds_Å": {"C1–H2": 1.11, "C3–H4": 1.13, "C3–H5": 1.09, "C3–H6": 1.09}, "bader_charge_e": "not given, as its basins were doubtful", "work_function_eV": {"clean": 4.54, "with_it": 4.4}, "d_band_centre_of_the_bonded_atoms_when_clean_eV": 0.95, "moment_of_the_cell_μB": {"clean": 2.07, "with_it": 0.21}, "largest_move_of_a_slab_atom_Å": 0.32, "wavenumbers_cm-1": "386i 47 135 212 270 337 389 407 626 647 894 1131 1317 1391 2685 2911 3021 3091", "structure_Å": "C1 0.00 0.00 1.02; H2 -0.49 -0.17 2.00; C3 1.58 0.91 2.25; H4 2.60 1.34 2.03; H5 0.99 1.67 2.76; H6 1.72 0.02 2.86; Ti(s) 0.23 -1.68 -0.16; Ti(s) -1.34 1.05 -0.18; Ti(s) 1.71 0.99 0.09"}}, "doubts": ["Some of these results are doubtful; see the notes after them."], "notes_on_the_results": {"doubts": ["CH3CH* has no spin in r²SCAN+rVV10, which would make the slab a stronger magnet. Its energy includes rev-vdW-DF2's change with spin less the clean slab's, of -0.02 eV.", "CH3CH* had the program's warning on its electronic state: unconfirmed state.", "CH3* has no spin in r²SCAN+rVV10, which would make the slab a stronger magnet. Its energy includes rev-vdW-DF2's change with spin less the clean slab's, of -0.03 eV.", "CH3* had the program's warning on its electronic state: unconfirmed state.", "CH* has no spin in r²SCAN+rVV10, which would make the slab a stronger magnet. Its energy includes rev-vdW-DF2's change with spin less the clean slab's, of -0.02 eV.", "CH* had the program's warning on its electronic state: unconfirmed state.", "The top has no spin in r²SCAN+rVV10, which would make the slab a stronger magnet. Its energy includes rev-vdW-DF2's change with spin less the clean slab's, of -0.01 eV.", "The top had the program's warning on its electronic state: unconfirmed state."]}, "run_times": ["a search for a fragment's poses with the learned potential PET-MAD (96 atoms): 347 s on 16 vCPUs (Intel Xeon).", "a search for a step's saddles with the learned potential PET-MAD (96 atoms): 1,463 s on 16 vCPUs (AMD EPYC).", "rev-vdW-DF2 search for a saddle and its ends in our DFT code, with the learned potential PET-MAD choosing the steps (96 atoms): 1,878 s on 16 vCPUs (AMD EPYC).", "rev-vdW-DF2 relaxation of a slab in our DFT code (90 atoms): 360 s on 16 vCPUs (AMD EPYC).", "rev-vdW-DF2 single point on a slab in our DFT code, with a search for lower electronic states, 5 runs (90 to 96 atoms): 38 to 9,352 s each on 16 vCPUs (AMD EPYC, Intel Xeon).", "r²SCAN+rVV10 single point on a slab in our DFT code, with a search for lower electronic states, 2 runs (90 to 96 atoms): 334 to 393 s each on 16 vCPUs (Intel Xeon).", "optB88-vdW single point on a slab in our DFT code, with a search for lower electronic states, 2 runs (90 to 96 atoms): 889 to 1,917 s each on 16 vCPUs (AMD EPYC, Intel Xeon).", "RPBE single point on a slab in our DFT code, with a search for lower electronic states, 2 runs (90 to 96 atoms): 1,142 to 1,175 s each on 16 vCPUs (AMD EPYC).", "searches for saddles and their ends with a learned potential, and not DFT (96 atoms): 24 s on one shared H100.", "rev-vdW-DF2 force constants of an adsorbate by finite differences in our DFT code (96 atoms): 1,410 s on 16 vCPUs (AMD EPYC)."]}